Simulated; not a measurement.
{"formula": "Cu2HgSiTe2Se2", "space_group": "C2", "property": "surface energy and band edges", "of": {"face": "(0 0 1)", "terminations": ["Hg, with Te at 0.74 Å beneath it as cut", "Te, with Cu at 0.73 Å beneath it as cut"]}, "method": {"name": "r²SCAN+rVV10 on a slab", "program": "dft"}, "notes": ["The cut breaks 5.3 Cu–Te (2.56 Å), 2.7 Hg–Se (2.72 Å) and 2.7 Hg–Te (2.80 Å) bonds per nm², for the two new faces together.", "The slab's two sides differ, so its energy and stress are their means, and any pair of numbers is in the order of the terminations.", "The slab is bare and stoichiometric. A learned potential (PET-OMat) chose its cut.", "The values leave out spin–orbit coupling.", "The remaining notes are on the crystal's structure and ground state.", "r²SCAN+rVV10 puts Cu's and Ag's filled d levels too high, so such a compound's gap is typically 0.6 to 1.1 eV too narrow, and can close."], "caution": "Some of these results are doubtful; see the notes after them.", "structure": {"cell": {"a": 12.661, "b": 5.932, "c": 5.909, "beta": 116.7}, "sites": [["Cu", "4c", 0.2499, 0, 0.2774], ["Hg", "2a", 0, 0.507, 0], ["Si", "2b", 0, 0.0332, 0.5], ["Te", "4c", 0.1391, 0.7859, 0.8607], ["Se", "4c", 0.1297, 0.2366, 0.4011]], "relaxed_in": "r²SCAN+rVV10", "starting_structure": "a calculated one from the Open Quantum Materials Database", "slab": {"atoms": 32, "thickness_A": 21.1, "surface_cell": {"a": 5.93, "b": 6.99, "gamma": 115.1}}}, "values": {"mean_surface_energy_J_per_m2": null, "ionisation_energy_eV": null, "electron_affinity_eV": null}, "ground_state": {"method": "r²SCAN+rVV10", "program": "dft", "energy_above_hull_meV_per_atom": 31, "magnetic_order": "none"}, "notes_on_the_results": {"notes": ["As cut, the slab seems to have an electric field inside, from a polar cut or from charge that passes between its sides, and it wasn't relaxed. Another termination of this face needn't have one. Such a field tilts a slab's levels, and makes its energy depend on its thickness. So its figures are unreliable, and none is given as a value."], "on_the_method": {"known_error": "None applies, since it gives no value."}}, "run_times": {"this_property": ["The learned potential PET-OMat, first guess at the structure, which DFT may not use (8 atoms): 18 s on 4 vCPUs (Intel Xeon).", "The learned potential PET-OMat, screening and relaxations of candidate slabs, 3 runs (at most 128 atoms): from 46 s (1 face) to 5.6 min (15 faces) on 16 vCPUs, summing to 7.3 min.", "r²SCAN+rVV10 relaxation in a fixed cell (24 atoms, 16 k-points, cell with vacuum, 6 steps): 2.0 min on 4 vCPUs (Intel Xeon 6975P-C).", "r²SCAN+rVV10 relaxation in a fixed cell, 5 runs (cell with vacuum): from 45 s (32 atoms, 16 k-points, 5 steps) to 3.7 min (64 atoms, 12 k-points, 8 steps) on 16 vCPUs (AMD EPYC), summing to 11 min.", "r²SCAN+rVV10 single point, 4 runs: from 29 s (8 atoms, 175 k-points) to 1.7 min (24 atoms, 25 k-points, cell with vacuum) on 4 vCPUs, summing to 3.5 min.", "r²SCAN+rVV10 single point, 20 runs: from 16 s (16 atoms, 105 k-points) to 4.3 min (64 atoms, 40 k-points, cell with vacuum) on 16 vCPUs (AMD EPYC), summing to 29 min.", "r²SCAN+rVV10 single point, 4 runs: from 34 s (8 atoms, 150 k-points) to 4.1 min (8 atoms, 1,040 k-points) on 4 vCPUs (Intel Xeon), summing to 12 min.", "r²SCAN+rVV10 single point, 2 runs (48 atoms, 15 k-points, cell with vacuum): 78 to 79 s each on 16 vCPUs (AMD EPYC).", "r²SCAN+rVV10 single point with band energies, 4 runs (cell with vacuum): from 68 s (32 atoms, 25 k-points, bands at 28 k-points) to 4.0 min (64 atoms, 15 k-points, bands at 17 k-points) on 16 vCPUs (AMD EPYC), summing to 12 min.", "r²SCAN+rVV10 single point with band energies, 2 runs (8 atoms, bands at 1 k-point): 15 s (75 k-points) and 24 s (5×5×5 k-mesh) on 4 vCPUs (AMD EPYC).", "HSE06 single point with band energies, 2 runs (8 atoms, 75 k-points): 26 s (bands at 1 k-point) and 36 s (bands at 5 k-points) on 16 vCPUs.", "HSE06 single point (8 atoms, 75 k-points): 1.7 min on 16 vCPUs (Intel Xeon).", "HSE06 single point, 4 runs (cell with vacuum): from 67 s (24 atoms, 9 k-points) to 5.7 min (48 atoms, 6 k-points) on 16 vCPUs (AMD EPYC), summing to 17 min.", "r²SCAN+rVV10 relaxation in a fixed cell, 2 runs (48 atoms, cell with vacuum, 7 steps): 1.8 min (8 k-points) and 2.1 min (12 k-points) on 16 vCPUs (AMD EPYC).", "Together these used 24 vCPU-hours.", "These runs were for 6 cuts of its faces together."]}}